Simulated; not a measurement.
{"molecule": "SiCl(NH2)", "what": "The cross section and rate for the ionisation of amidochlorosilicon by electrons, with its polarisability, in the gas", "formula": "H2ClNSi", "ligands": {"NH2": "amido"}, "about": "Each species is calculated as one molecule in vacuum, in its lowest form found. Molecules are chosen to fill series, and some have never been made.", "series": ["The ions of MCl(NH2), in the gas", "The ions of Si(NH2)X, in the gas", "The ions of SiClX, in the gas", "The ions of SiClₙ(NH2), in the gas", "The ions of SiCl₂₋ₙ(NH2)ₙ, in the gas", "The ions of SiCl(NH2)ₙ, in the gas"], "method": {"structure": "The lowest form found of the neutral, a singlet, from starts that the learned potential OrbMol-v2 proposed. It was relaxed in ωB97X-D3(BJ), in PySCF.", "cross_section": "The binary-encounter-Bethe (BEB) model of Kim and Rudd (Phys. Rev. A 50, 3954), a formula with no fitted constant, on the binding and kinetic energies of Hartree–Fock orbitals from PySCF 2.15.1. Those are in def2-TZVP. The level with the largest share (95%) of the orbital that ωB97X-D3(BJ)'s ion lacks is moved to ωB97M-V's vertical ionisation energy, as is any that lies above that, and the others keep Hartree–Fock's energies, which are often too deep. The rates depend strongly on those levels, so they're rougher than the peak. It's the total over all the ions that a collision gives, but leaves out excitation followed by autoionisation. Orbitals of like energies are listed together. Atoms beyond Ne have that basis uncontracted, and SBKJC core potentials, after Huo and Kim (Chem. Phys. Lett. 319, 576). Ionisation from those cores is left out.", "on_G₀W₀'s_levels": "The same sum, on ωB97X-D3(BJ)'s orbitals in that basis, with their binding energies from PySCF's G₀W₀ (density-fitted, by analytic continuation), and with no level moved. Each estimates a band of the photoelectron spectrum, without spin–orbit coupling, though beyond about 20 eV a real band often breaks up into satellites. Levels that DFT puts deeper than 40 eV only keep DFT's energies, and are marked so. A level's make-up is Löwdin's, in the free atoms' orbitals.", "dipole_and_polarisability": "ωB97M-V without its VV10 term, in PySCF, with all electrons in x2c-TZVPPall and diffuse functions. The polarisability is the electronic part alone, from the dipole in small static fields."}, "checks_against_measurements": ["On 13 measured peak cross sections of main-group molecules (etchants, CO2 and halides of Si, Ga, Ge and Sn), BEB on Hartree–Fock's levels is off by a mean of 1.54 Å² (20.6%), and it misses the limits that were set beforehand (20% in values, 50% in their differences, and 85% of those with the right sign). Its mean signed error is -9.8%, and its largest is 3.71 Å². Its differences between related molecules are 38% off, and 10 of the 11 that are clearly not zero have the right sign. On those 13, BEB on G₀W₀'s levels is off by 22.7%, and misses the limits too. On 7 more (alcohols, oxides of nitrogen and C2H2), which are too few to judge, the two are off by 12.5% and 20.6%, or 16.1% and 19.5% with a rough value for SiMe4.", "The rates, and the cross sections away from the peak, aren't checked.", "On 240 measured photoelectron bands up to 20 eV, of 50 small closed-shell molecules with no metal (matched in order), G₀W₀ is off by a mean of 0.24 eV (1.6%) and at most 1.0 eV, which passes the limit of 3% that was set beforehand. On 58 measured first bands of closed shells, many with heavy atoms, G₀W₀ is off by a mean of 0.15 eV (1.3%) and at most 0.5 eV, which passes the limit of 3% that was set beforehand. Radicals' aren't checked.", "On 16 measured polarisabilities (of hydrides, halides, three metallocenes and OsO4), ωB97M-V is off by a mean of 0.31 Å³ (3.6%), which passes the limit of 6% that was set beforehand, as do its trends. It had no case like this one, so this counts as unchecked."], "vertical_ionisation_energy_eV": {"ωB97M-V": 9.53, "PBE0-D3(BJ)": 9.37, "r²SCAN-D4": 9.24, "B2GP-PLYP-D3(BJ)": 9.42, "CCSD(T)": 9.55}, "Hartree–Fock_orbitals_[binding_eV,kinetic_eV,electrons]": [[9.6, 17.1, 2, "moved to the ionisation energy"], [11.8, 34.0, 2], [12.6, 23.4, 2], [13.1, 24.8, 2], [14.8, 26.1, 2], [18.7, 34.8, 2], [19.0, 27.9, 2], [29.3, 16.1, 2], [31.7, 46.9, 2], [423.6, 601.8, 2]], "BEB_cross_section_Å²": {"10 eV": 0.0961, "12 eV": 0.535, "15 eV": 1.72, "20 eV": 3.8, "30 eV": 6.57, "50 eV": 8.62, "70 eV": 8.91, "100 eV": 8.47, "200 eV": 6.51, "500 eV": 3.72, "1000 eV": 2.23}, "its_peak": {"eV": 67, "Å²": 8.91}, "BEB_rate_coefficient_for_Maxwellian_electrons_m³_per_s": {"kT = 2 eV": {"value": 3e-16, "with_the_methods'_highest_and_lowest_ionisation_energies": [3e-16, 3.5e-16]}, "kT = 3 eV": {"value": 2.3e-15, "with_the_methods'_highest_and_lowest_ionisation_energies": [2.3e-15, 2.5e-15]}, "kT = 5 eV": {"value": 1.4e-14, "with_the_methods'_highest_and_lowest_ionisation_energies": [1.4e-14, 1.5e-14]}, "kT = 10 eV": {"value": 6.8e-14, "with_the_methods'_highest_and_lowest_ionisation_energies": [6.8e-14, 7e-14]}}, "on_G₀W₀'s_levels": {"G₀W₀_levels_[binding_eV,kinetic_eV,electrons,make-up]": [[9.6, 18.9, 2, "39% Si 3s, 31% Si 3p"], [11.0, 35.1, 2, "63% N 2p, 34% Cl 3p"], [11.9, 23.5, 2, "90% Cl 3p"], [12.3, 24.3, 2, "60% Cl 3p, 24% N 2p"], [14.0, 27.3, 2, "56% Cl 3p"], [17.6, 26.6, 2, "50% N 2p, 25% Si 3s"], [17.6, 35.3, 2, "65% N 2p, 29% H 1s"], [24.8, 16.9, 2, "80% Cl 3s"], [27.5, 46.8, 2, "58% N 2s, 24% H 1s"], [392.4, 601.3, 2, "100% N 1s", "DFT's"]], "BEB_cross_section_Å²": {"10 eV": 0.0744, "12 eV": 0.573, "15 eV": 2.01, "20 eV": 4.3, "30 eV": 7.3, "50 eV": 9.47, "70 eV": 9.72, "100 eV": 9.2, "200 eV": 7.02, "500 eV": 3.99, "1000 eV": 2.39}, "its_peak": {"eV": 66, "Å²": 9.73}, "BEB_rate_coefficient_for_Maxwellian_electrons_m³_per_s": {"kT = 2 eV": 3.3e-16, "kT = 3 eV": 2.6e-15, "kT = 5 eV": 1.6e-14, "kT = 10 eV": 7.5e-14}, "agreement": "Its first level, at 9.61 eV, is 1% above ωB97M-V's vertical ionisation energy. Its peak is 9% above that on Hartree–Fock's levels, and its rate at kT = 3 eV is 12% above theirs."}, "in_ωB97M-V": {"dipole_moment_D": 2.6, "mean_polarisability_Å³": 8.12}, "atoms_in_ωB97X-D3(BJ)_Å": "Si 0.000 0.000 0.000; Cl -1.509 0.072 -1.460; N -0.957 0.393 1.350; H -1.950 0.576 1.332; H -0.557 0.463 2.273", "run_times": ["ωB97X-D3(BJ) relaxations of a neutral species, with its vibrations, and its single points in four functionals and with spin–orbit coupling, and its ions at that structure, its Hartree–Fock orbitals and its dipole in small fields, in PySCF (5 atoms): 153 s on 4 vCPUs (AMD EPYC).", "ωB97X-D3(BJ) single points of a neutral and its cation, with the neutral's Hartree–Fock orbitals and G0W0 levels, in PySCF (5 atoms): 25 s on 4 vCPUs (Intel Xeon)."]}